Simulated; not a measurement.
{"formula": "Rb2LaPaSe4", "space_group": "P2/m", "property": "magnetic ground state among collinear orders", "method": {"name": "r²SCAN+rVV10", "program": "dft", "known_error": "On compounds of Ce, Yb and the actinides in our tests, it told rightly whether a magnet has a net moment or is an antiferromagnet in 29 of 41, and gave moments to 30 of 43 that have no magnetic order. Its competing phases and elements may have used any of our builds. Put on one zero, their energies agreed within 0.13 meV per atom in nine of ten, but about one magnetic run in fifty ended in another state."}, "notes": ["The moments are spins alone, and a site's is that within a sphere whose radius is about 0.4 of its atom's shortest bond.", "The values with spin–orbit coupling rest on a further run, with no atom moved and the spins started along c. All the others leave it out.", "Few compounds of Pa have been made, so a missing competing phase is likelier than usual.", "A partly filled 5f shell has several states in r²SCAN, and a calculation can end in one that is up to 0.1 eV per atom above the lowest, with another gap and another ranking of the magnetic orders.", "The moments on protactinium are the spins alone, without the orbital moment, which opposes the spin and is usually as large or larger. The real moments on protactinium, and their order, may be quite different, or they may vanish.", "r²SCAN puts the filled 5f levels of protactinium too high and the empty ones too low, which can close a gap.", "r²SCAN+rVV10 can give a metal moments that are too large, or that the real one lacks, and can choose the wrong order."], "caution": "Some of these results are doubtful; see the notes after them.", "structure": {"cell": {"a": 7.546, "b": 4.325, "c": 8.319, "beta": 107.45}, "sites": [["Rb", "1a", 0, 0, 0], ["Rb", "1e", 0.5, 0.5, 0], ["La", "1f", 0, 0.5, 0.5], ["Pa", "1g", 0.5, 0, 0.5], ["Se", "2m", 0.2443, 0, 0.7067], ["Se", "2n", 0.2729, 0.5, 0.2964]], "relaxed_in": "r²SCAN+rVV10", "starting_structure": "a calculated one from the Alexandria database"}, "values": {"magnetic_order": "antiferromagnetic", "kind_of_order_is_decided_in_this_method": false, "net_moment_μB_per_formula_unit": 0.0, "site_moments_μB": {"La": [0.06, -0.06], "Pa": [1.39, -1.39]}, "with_spin_orbit": {"sizes_of_spin_moments_μB": {"Pa": 1.26}}, "without_it_on_the_same_k_points": {"sizes_of_spin_moments_μB": {"Pa": 1.39}}, "list_of_orders": [{"order": "the ground state's order (spins opposed in none of the Pa–Pa pairs at 4.33 Å, none at 7.55 Å and all at 8.32 Å)", "energy_meV_per_magnetic_atom": -59}, {"order": "spins opposed in none of the Pa–Pa pairs at 4.33 Å, all at 7.55 Å and all at 8.32 Å", "energy_meV_per_magnetic_atom": -50}, {"order": "spins opposed in none of the Pa–Pa pairs at 4.33 Å, all at 7.55 Å and none at 8.32 Å", "energy_meV_per_magnetic_atom": -48}, {"order": "parallel spins", "energy_meV_per_magnetic_atom": 0}, {"order": "spins opposed in all of the Pa–Pa pairs at 4.33 Å, all at 7.55 Å and none at 8.32 Å", "energy_meV_per_magnetic_atom": 25}]}, "ground_state": {"method": "r²SCAN+rVV10", "program": "dft", "energy_above_hull_meV_per_atom": 29}, "notes_on_the_results": {"notes": ["By their coarse meshes of k-points, the list's energies can be several meV off.", "The magnetic order is undecided, since the lowest states are too close to rank with confidence. One of them has a net moment of 2.0 μB per formula unit, and the values are for another. Spins are parallel out to 7.55 Å, and opposed in all of the Pa–Pa pairs at 8.32 Å and in none at 8.65 Å. The spins form alternating (001) layers, 7.9 Å apart.", "This is the lowest state found from nine collinear starts. The list's distances and energies, per Pa, are from rougher runs with fewer k-points, on the structure relaxed from parallel spins. With the two compared states relaxed and with the full k-points, this state lies 2.6 meV per Pa below parallel spins. The list leaves out further states, from +27 up.", "The list's differences are far larger than the final runs', so its states probably have other fillings of the orbitals, and those differences aren't couplings of the spins.", "Spin–orbit coupling takes the ground state's density of states at the Fermi level from 0.39 to 0.53 per eV per atom."]}}